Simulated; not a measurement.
{"formula": "Mg3Ag2Sn", "space_group": "P4/mmm", "property": "electric field gradients and quadrupole couplings", "method": {"name": "r²SCAN", "program": "dft", "known_error": "In our tests on 74 crystals, 83 quadrupole couplings of various elements lay typically 10% from the measured ones, and within 25% four times in five, though small ones can be far off."}, "notes": ["The gradients are for atoms at rest. Vzz is the tensor's principal value of largest size. A coupling is the size of eQVzz/h, for the isotope's tabulated quadrupole moment Q (Stone, IAEA, INDC(NDS)-0833, 2021). A site's number counts its element's sites in the structure's order.", "Spin–orbit coupling is left out, which can move the gradients at and beside Sn. In our tests it moved some heavy elements' by next to nothing, and Bi's in Bi₂Se₃ by over half."], "caution": "Some of these results are doubtful; see the notes after them.", "structure": {"cell": {"a": 3.283, "c": 11.079}, "sites": [["Mg", "1a", 0, 0, 0], ["Mg", "2g", 0, 0, 0.3012], ["Ag", "2h", 0.5, 0.5, 0.1479], ["Sn", "1d", 0.5, 0.5, 0.5]], "relaxed_in": "r²SCAN", "starting_structure": "a calculated one from the Alexandria database"}, "values": {"sites": {"Mg1": {"Vzz_1e21_V_per_m2": 0.56, "asymmetry": 0.0, "Vzz_axis": "along c", "isotope": "25Mg", "quadrupole_coupling_size_MHz": 2.7, "highest_NQR_line_MHz": 0.809}, "Mg2": {"Vzz_1e21_V_per_m2": 0.09, "asymmetry": 0.0, "Vzz_axis": "along c", "isotope": "25Mg", "quadrupole_coupling_size_MHz": 0.437, "highest_NQR_line_MHz": 0.131}, "Ag": {"Vzz_1e21_V_per_m2": 1.01, "asymmetry": 0.0}, "Sn": {"Vzz_1e21_V_per_m2": -6.62, "asymmetry": 0.0}}}, "ground_state": {"method": "r²SCAN", "program": "dft", "energy_above_hull_meV_per_atom": 55, "magnetic_order": "none"}, "notes_on_the_results": {"notes": ["At Mg2, a coarser mesh of k-points changes the gradient by 11%.", "At Ag and Sn, a coarser mesh of k-points may change the gradient by up to a quarter, or by 0.04 × 10²¹ V/m² where it is small."]}, "run_times": {"this_property": ["r²SCAN single point with electric field gradients (6 atoms, 3,240 k-points): 10 s on 16 vCPUs (AMD EPYC).", "r²SCAN single point with electric field gradients (6 atoms, 1,536 k-points): 20 s on 4 vCPUs (AMD EPYC).", "Together these used 4.0 vCPU-minutes."]}}